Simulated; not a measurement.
{"formula": "Ba4Pt3Au", "space_group": "Pmm2", "property": "optical response and colour of a metal", "method": {"name": "r²SCAN", "program": "dft", "known_error": "In our tests on 21 metals, its reflectance near 633 nm missed the measured one by 4 percentage points in the median, but by 19 to 28 in copper, TiN and AuAl₂, and in an earlier test by 38 in VN."}, "notes": ["The spectrum is that of independent particles, without local fields or spin–orbit coupling. The free electrons' damping isn't calculated, but taken as 0.1 eV. The transitions between bands are smeared by 0.1 eV, and their lifetimes, which would smooth peaks and dips, are left out.", "A reflectance is a flat surface's at normal incidence, and the colour is that of its mirror reflection in daylight. They and ε are means over polarisations. The film is free-standing and has that mean ε, and the sunlight is AM1.5G. The sphere is far smaller than the wavelength, and a value for a range is a mean over photon energy.", "The lowest plasmon is taken as the first energy at which ε₁ rises through zero with an ε₂ under 2, or under 5 if that zero is sharp. The strongest peak of energy loss can lie far higher. Over 8 eV ε₁ often grazes zero, so the plasmon can be many eV wide, and another zero could have counted. Its energy hasn't been tested against measurement."], "structure": {"cell": {"a": 4.381, "b": 4.745, "c": 11.753}, "sites": [["Ba", "1a", 0, 0, 0], ["Ba", "1b", 0, 0.5, 0.2876], ["Ba", "1c", 0.5, 0, 0.5054], ["Ba", "1d", 0.5, 0.5, 0.7679], ["Pt", "1a", 0, 0, 0.7206], ["Pt", "1b", 0, 0.5, 0.5609], ["Pt", "1c", 0.5, 0, 0.2138], ["Au", "1d", 0.5, 0.5, 0.0684]], "relaxed_in": "r²SCAN", "starting_structure": "a calculated one from the Alexandria database"}, "values": {"unscreened_plasma_energy_of_free_electrons_eV": 2.97, "least_unscreened_plasma_energy_over_polarisations_eV": 2.37, "polarisation_of_plasmon_and_onset": "along b", "lowest_plasmon_eV": 8.48, "interband_onset_eV": null, "reflectance_percent": {"450 nm": 43, "550 nm": 43, "633 nm": 42, "650 nm": 41}, "permittivity_at_633_nm": {"ε1": 8.2, "ε2": 13}, "interband_ε2": {"0.5 eV": 10, "0.75 eV": 5.0, "1 eV": 6.6, "1.25 eV": 9.1, "1.5 eV": 12, "2 eV": 14, "3 eV": 13, "5 eV": 5.0}, "colour_CIELAB": {"L*": 72, "a*": -1, "b*": -1, "C*": 2}, "sunlight_absorbed_by_an_opaque_piece_percent": 58, "daylight_through_a_10_nm_film_percent": 31, "width_of_hyperbolic_range_eV": 0.0, "absorption_of_a_small_sphere_in_water_um2_per_um3": {"400 to 700 nm": 14, "700 to 1350 nm": 5.0}, "mean_interband_ε2_from_800_to_2500_nm": 8.0}, "ground_state": {"method": "r²SCAN", "program": "dft", "energy_above_hull_meV_per_atom": 22, "magnetic_order": "none"}, "notes_on_the_results": {"notes": ["The free electrons' plasma energy is 2.97 eV (3.0 along a, 3.4 along b and 2.4 along c). The plasmon is given for light polarised along b, where the crystal conducts best. That polarisation's ε₁ first rises through zero at 0.73 eV, but with an ε₂ of 9.7 that is too damped to count as a plasmon. The lowest zero that is sharp, or has little loss, is the plasmon at 8.48 eV. By axis, the lowest plasmons are: 0.89 eV along a, none under 8 eV (a zero at 0.73 eV is too damped) along b and none under 8 eV (a zero at 0.77 eV is too damped) along c.", "Up to 8 eV, the mean ε₂ of the transitions between bands has a local peak of 14 at 2.4 eV. For light polarised along b, the ε₂ of the transitions between bands is already over 1 at 0.3 eV, the lowest energy that is looked at, so no onset is given. A clear window, in which it stays under 1 just above the plasmon, is looked for only where the plasmon lies under 5 eV.", "At 633 nm, by axis, ε is 10 + 7.9i along a, 4.1 + 22i along b and 10 + 11i along c. Depending on the polarisation, it reflects 34% along a, 52% along b and 39% along c, a contrast of 18 points.", "Between 0.5 and 5 eV, a small sphere of it in water absorbs with its most prominent peak at 0.82 eV, where its cross-section for each volume is 11 μm² per μm³ and ε is −3.0 + 3.9i for the polarisation that absorbs most. By 5 eV that cross-section has risen further, to 94. The sphere's plasmon needs ε₁ near −3.5 and a small ε₂.", "From 2.39 eV to 4.73 eV, ε₁ is negative for one polarisation and positive for another, and that is the widest of several such stretches. But to count as hyperbolic it has to be larger in size than ε₂ in both, and no such range is 0.05 eV wide. Within that stretch it comes nearest at 3.17 eV, where ε is 3.1 + 10i along a, −3.4 + 11i along b and 1.8 + 14i along c."]}, "run_times": {"this_property": ["r²SCAN single point with independent-particle optics (8 atoms, 240 k-points, 120-point k-mesh for the optics, 159 bands, k·p interpolation between the k-points): 2.5 min on 4 vCPUs (AMD EPYC)."]}}